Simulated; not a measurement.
{"formula": "AgCuIrO4", "space_group": "Imma", "property": "orbital make-up of the electronic states", "method": {"name": "r²SCAN+U (U = 3 eV on Cu), with Löwdin's projections of the states", "program": "our DFT code", "known_error": "In our tests on eleven compounds of Cr to Ni, VASP's U, which acts on other orbitals than our DFT code's, gave the d states 1 to 9 points more of the valence edge, in one made the lowest empty state another band's, and moved the d states' centre up by up to 0.4 eV and the anion's p down by up to 0.6 in the five where those were compared, while another choice of orbitals often changes a share by 10 to 60% of itself."}, "notes": ["Our DFT code projects the states on free atoms' orbitals, made orthogonal by Löwdin's method, and our own script averages over energy, so counts and shares are approximate.", "A shell's centre is the mean energy of the middle 80% of its filled states, over all its element's atoms, and its marks are the means around their 10% and 90% points. Its count includes its share of the bonds, so a formally empty shell has one too.", "What a shell has below the lowest energy that is counted, as in the 2s bands of N, O and F, is left out, so its count can be short.", "Energies are from the Fermi level, and states are counted down to −12 eV. A shell may have gaps between its marks, so its centre is a mean and needn't be a level. Weight in a distant band can pull a mark far out, and the centre too.", "The U lowers the filled states of the shell that it acts on and raises the empty ones, so these figures depend on its size.", "Densities of states are of both spins, and are converged to about 5%, except beside narrow peaks and in dips. Those at the Fermi level are averaged over about 0.1 eV, so beside a steep edge they take in its tail.", "The rest of the states lies in shells that aren't named, such as most elements' outer s, or in no orbital, as between the atoms. Most metals' empty p shells aren't projected on, so their neighbours' counts and shares take in part of that weight.", "These states are calculated without spin–orbit coupling, which would split Ir 5d.", "The remaining notes are on the crystal's structure and ground state.", "The magnetic orders were compared without spin–orbit coupling, which is strong on Ir, and can change which is lowest.", "r²SCAN+U can choose the wrong magnetic order, or give one to a crystal that really has none."], "caution": "The crystal's structure or ground state is in some doubt; see the notes after the results.", "values": {"filled_shells": {"Ag 4d": {"electrons_per_atom": 9.7, "centre_eV": -2.44, "lower_mark_eV": -4.6, "upper_mark_eV": -1.0}, "Cu 3d": {"electrons_per_atom": 9.3, "centre_eV": -4.06, "lower_mark_eV": -6.4, "upper_mark_eV": -2.4}, "Ir 5d": {"electrons_per_atom": 6.5, "centre_eV": -3.96, "lower_mark_eV": -7.3, "upper_mark_eV": -0.5}, "O 2p": {"electrons_per_atom": 4.9, "centre_eV": -4.41, "lower_mark_eV": -7.1, "upper_mark_eV": -1.1}}, "states_at_the_fermi_level_per_eV_per_atom": 0.34, "mean_states_per_eV_per_atom_in_ranges_from_the_fermi_level": {"−1.5 to 0 eV": 0.68, "−0.3 to 0 eV": 0.45, "0 to 0.3 eV": 0.3, "0 to 1.5 eV": 0.28}, "shares_at_the_fermi_level_percent": {"Ir 5d": 49, "O 2p": 37, "Ag 4d": 7, "Cu 3d": 2, "the rest": 5}, "states_at_the_fermi_level_per_eV_per_atom_of_its_element": {"Ag 4d": 0.17, "Cu 3d": 0.04, "Ir 5d": 1.18, "O 2p": 0.22}}, "structure": {"cell": {"a": 5.659, "b": 6.187, "c": 9.848}, "sites": [["Ag", "4e", 0, 0.25, 0.6707], ["Cu", "4c", 0.25, 0.25, 0.25], ["Ir", "4a", 0, 0, 0], ["O", "8h", 0, 0.0452, 0.1977], ["O", "8i", 0.2187, 0.25, 0.9881]], "relaxed_in": "r²SCAN+U (U = 3 eV on Cu)", "starting_structure": "a calculated one from the Alexandria database"}, "ground_state": {"method": "r²SCAN+U", "program": "our DFT code", "energy_above_hull_meV_per_atom": 48, "magnetic_order": "ferrimagnetic"}, "notes_on_the_results": {"notes": ["Within 1.5 eV of the Fermi level the density of states, per eV and atom and averaged over about 0.1 eV, is highest (0.98) at −1.25 eV. Within 1.5 eV of the Fermi level it is lowest (0.098) at the upper end of that range.", "The remaining notes are on the crystal's structure and ground state.", "The electrons with a U may settle in several states, and this is the lowest that a search found in this cell.", "The crystal comes out as a metal with its U, which suits insulators: a U favours moments, and an order of charges or orbitals that would open a gap can be missed.", "Spin–orbit coupling takes the ground state's density of states at the Fermi level from 0.34 to 0.55 per eV per atom. So large a change may come from a sharp peak, and is then unreliable."]}, "run_times": {"this_property": ["Our DFT code, r²SCAN+U single point with density of states (14 atoms, 7×7×7 k-mesh, 14×14×14 k-mesh for the density of states, spin-polarised): 84 s on 16 vCPUs (AMD EPYC)."]}}